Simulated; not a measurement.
{"formula": "Sr2InTeS5", "space_group": "Cmc2_1", "property": "Bader charges", "method": {"name": "r²SCAN+rVV10, with Bader's analysis of the density", "program": "our DFT code", "known_error": "In our tests on over 100 crystals, our DFT code's and VASP's mean charges of an element differed by 0.01 e in the median, and by about 0.3 e at most, in perchlorates, where our DFT code's match a calculation with all the electrons."}, "notes": ["Sites are numbered by element in the order of the structure's list, and are given only where an element's atoms differ by 0.05 e or more.", "A Bader charge is not an oxidation state: in a salt it's usually smaller, and in an alloy it also counts how the atoms share the space.", "Our own script averages the atoms' charges, and gives any maximum of the density on a bond between two like atoms of a non-metal or metalloid to those atoms.", "Electrons between the atoms, as in an electride, count as an atom's unless the density has a maximum there.", "The values leave out spin–orbit coupling."], "structure": {"cell": {"a": 4.253, "b": 17.286, "c": 12.256}, "sites": [["Sr", "4a", 0, 0.1048, 0], ["Sr", "4a", 0, 0.1351, 0.3748], ["In", "4a", 0, 0.4385, 0.2505], ["Te", "4a", 0, 0.2206, 0.6518], ["S", "4a", 0, 0.0449, 0.6414], ["S", "4a", 0, 0.2813, 0.0424], ["S", "4a", 0, 0.3146, 0.3525], ["S", "4a", 0, 0.3593, 0.6847], ["S", "4a", 0, 0.4839, 0.9172]], "relaxed_in": "r²SCAN+rVV10", "starting_structure": "a calculated one from the Alexandria database"}, "values": {"mean_charges_e": {"Sr": 1.56, "In": 1.29, "Te": 0.91, "S": -1.06}, "charges_of_unlike_sites_e": {"S1": -1.0, "S2": -0.84, "S3": -1.17, "S4": -1.07, "S5": -1.24}, "mean_basin_volumes_Å3": {"Sr": 19.2, "In": 17.8, "Te": 23.3, "S": 29.2}}, "ground_state": {"method": "r²SCAN+rVV10", "program": "our DFT code", "energy_above_hull_meV_per_atom": 81, "magnetic_order": "none"}, "run_times": {"this_property": ["Our DFT code, r²SCAN+rVV10 single point with Bader charges (18 atoms, 192 k-points): 31 s on 16 vCPUs (AMD EPYC)."]}}